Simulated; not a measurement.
{"reaction": "NiCl2 + H2 → NiHCl + HCl", "what": "Exchange of Cl in nickel dichloride with H2, in the gas", "about": "Each species is calculated as one uncharged molecule in vacuum, in its lowest form found, whatever its form in a real solid, liquid or vapour. Molecules are chosen to fill series, and some have never been made.", "series": ["Exchange of X in NiX2 with H2, in the gas", "Exchange of Cl in NiCl2 with a co-reactant, in the gas"], "method": {"program": "The DFT code, in Gaussian basis sets, with all electrons and scalar relativity (X2C).", "structures": "Shapes, conformers and spins were searched with the learned potential OrbMol-v2. The lowest few of each spin were then relaxed in PBE0-D3(BJ), which also gave the harmonic vibrations. That used x2c-TZVPPall on C and H, and the energies' basis on other atoms.", "energies": "Single points on those structures, each with a search for lower electronic states, in x2c-TZVPPall (quadruple zeta from K on) with added diffuse functions, and with no counterpoise correction. Open shells are unrestricted, and so is a singlet where that lowers it. Each species has the spin that is lowest in ωB97M-V, which is the main method. ωB97M(2) is a double hybrid. Its second-order term can fail badly for a partly filled d shell, above all in the first row.", "CCSD(T)": "On restricted Hartree–Fock orbitals, in x2c-TZVPPall, plus MP2's change on going to x2c-QZVPPall with added diffuse functions. Hf to Hg instead have cc-pwCVTZ-PP and cc-pwCVQZ-PP, with core potentials. The valence is correlated, with any shells just under it, and the rest is frozen. It isn't extrapolated to a complete basis. Where CCSD(T)'s reference wasn't Hartree–Fock's lowest determinant, both runs of MP2 kept that reference, by maximum overlap. ", "thermal_terms": "An ideal gas at 1 bar, of rigid rotors with PBE0-D3(BJ)'s unscaled harmonic vibrations. The entropy of modes under about 100 cm⁻¹ is damped by Grimme's formula. Only one conformer counts, so entropies and free energies of floppy molecules are rough. All the methods share these terms, and the spin–orbit shift.", "charges_and_bond_orders": "Intrinsic charges and spin populations come from the DFT code's own form of intrinsic atomic orbitals, and bond orders are Wiberg–Mayer indices in similar orbitals.", "spin_orbit_coupling": "Only degenerate radicals' first-order lowering is counted, from their PBE0 orbitals, or for a free atom from the DFT code's built-in PBE atom."}, "check_against_measurements": "This reaction counts as unchecked, as the check had too few cases like it. On 30 measured exchange enthalpies (nearly all the mean, per ligand, of replacing all of a centre's halides, methyls or hydrides with HF or water), ωB97M-V is off by a mean of 5 kJ/mol (11%), and passes the marks that were set beforehand.", "check_of_the_search": "Of 139 random reactions that were searched again, with 2.5 times the effort and other random starts, 0 of 263 species and 2 of 32 saddles came out over 4 kJ/mol lower. The largest fall in a barrier was 41 kJ/mol (13%). The reaction enthalpies moved by a mean of 0.1 kJ/mol (0.04%). That leaves out 1 whose repeat hadn't ended.", "doubts": ["Some of these results are doubtful; see the notes after them."], "products_less_reactants": {"enthalpy_at_298_K_kJ_per_mol": {"ωB97M-V": 133.0, "PBE0-D3(BJ)": 135.6, "r²SCAN-D4": 150.3, "ωB97M(2)": 140.7, "CCSD(T)": 138.3}, "agreement": "The 5 values agree on its sign. They span 17 kJ/mol, or 13% of ωB97M-V's.", "its_parts_kJ_per_mol": {"ωB97M-V electronic energy": 134.2, "spin–orbit shift": 0.2, "PBE0-D3(BJ) zero-point energy": 1.3, "heating to 298 K": -2.6}, "PBE0-D3(BJ)_entropy_at_298_K_J_per_mol_K": 40, "ωB97M-V_Gibbs_energy_at_1_bar_kJ_per_mol": {"298 K": 121, "500 K": 112, "700 K": 104}, "D3(BJ)_dispersion's_part_of_PBE0's_value_kJ_per_mol": 2.0}, "barrier": {"path": "One step, in the reactant's spin, in which one molecule of the co-reactant binds to the centre, and passes a hydrogen to the leaving ligand's donor atom. No other mechanism was searched, and one may be faster. Oxidative addition followed by reductive elimination, a common path on a centre with d electrons to spare, wasn't searched.", "search": "It's the lowest found in 16 tries with the learned potential OrbMol-v2, refined in ωB97M-V. It was followed downhill to both sides in ωB97M-V too.", "check_against_measurements": "This kind of step is unchecked, as the check had no such case. A check on 9 measured activation energies (of β-hydride elimination from alkyls of B, Al and Ga, and of the decay of SiH4, Si2H6 and GeH4) missed its marks, as only 5 gave a saddle in PBE0. With ωB97M-V added for such saddles, 9 of the same cases give one, and ωB97M-V is off by a mean of 10 kJ/mol (6.3%), and most on Si2H6, whose saddle lies under its products. Its changes between like molecules are 83% off, and too few are clear for a verdict.", "notes": ["PBE0-D3(BJ) gave no saddle here that could be followed down to both sides, so for this barrier the structures and vibrations of the saddle and the reactants are ωB97M-V's.", "In enthalpy the saddle lies below the separate products, so parting those takes more than this barrier."], "from_the_separate_reactants_to_the_saddle_without_tunnelling": {"enthalpy_at_298_K_kJ_per_mol": {"ωB97M-V": 112.0, "PBE0-D3(BJ)": 101.4, "r²SCAN-D4": 104.1, "ωB97M(2)": 114.3, "CCSD(T)": 119.0}, "agreement": "The 5 values agree on its sign. They span 18 kJ/mol, or 16% of ωB97M-V's.", "its_parts_kJ_per_mol": {"ωB97M-V electronic energy": 115.7, "spin–orbit shift": 0.2, "ωB97M-V zero-point energy": 2.9, "heating to 298 K": -6.7}, "ωB97M-V_entropy_at_298_K_J_per_mol_K": -86, "ωB97M-V_Gibbs_energy_at_1_bar_kJ_per_mol": {"298 K": 138, "500 K": 156, "700 K": 175}, "D3(BJ)_dispersion's_part_of_PBE0's_value_kJ_per_mol": -3.4}, "saddle_in_ωB97M-V_with_PBE0's_charges_and_orders": {"imaginary_wavenumber_cm⁻¹": 582, "breaking": [{"bond": "H–H", "length_Å": 1.362, "order": 0.23}, {"bond": "Ni–Cl", "length_Å": 2.421, "order": 0.26}], "forming": [{"bond": "Cl–H", "length_Å": 1.403, "order": 0.65}, {"bond": "Ni–H", "length_Å": 1.57, "order": 0.47}], "moving_hydrogen's_intrinsic_charge_e": 0.19, "centre's_intrinsic_charge_e": 1.09, "atoms_Å": "Ni 0.000 0.000 0.000; Cl -1.017 0.229 1.827; Cl 2.256 -0.655 -0.588; H 0.031 0.496 -1.489; H 1.294 0.000 -1.371"}}, "rates": {"method": "Transition-state theory for this one path, with no tunnelling or recrossing, for a free precursor molecule in 100 Pa of the co-reactant. It's capped where the step or its reverse would outrun the collisions of hard spheres 5 Å across. Oxidative addition followed by reductive elimination, a common path on a centre with d electrons to spare, wasn't searched. It's the forward rate alone, in the high-pressure limit, so a small molecule at a reactor's pressure can be far slower, and a surface far faster. The rates aren't checked against measurements, and an error of 10 kJ/mol changes one 8-fold at 300 °C. The methods share their entropies, whose error can be tenfold too, and isn't in the spread.", "200 °C": {"log10_of_the_rate_per_s": {"ωB97M-V": -6.9, "PBE0-D3(BJ)": -5.9, "r²SCAN-D4": -7.5, "ωB97M(2)": -7.2, "CCSD(T)": -7.7}, "spread_across_methods_in_powers_of_ten": 1.8, "in_ωB97M-V": {"set_by": "the saddle", "ΔH_kJ_per_mol": 109, "log10_of_the_prefactor_of_exp(−ΔH/RT)_per_s": 5.2}}, "300 °C": {"log10_of_the_rate_per_s": {"ωB97M-V": -4.7, "PBE0-D3(BJ)": -3.8, "r²SCAN-D4": -4.7, "ωB97M(2)": -4.9, "CCSD(T)": -5.4}, "spread_across_methods_in_powers_of_ten": 1.6, "in_ωB97M-V": {"set_by": "the saddle", "ΔH_kJ_per_mol": 108, "log10_of_the_prefactor_of_exp(−ΔH/RT)_per_s": 5.1}}, "400 °C": {"log10_of_the_rate_per_s": {"ωB97M-V": -3.2, "PBE0-D3(BJ)": -2.4, "r²SCAN-D4": -2.7, "ωB97M(2)": -3.4, "CCSD(T)": -3.7}, "spread_across_methods_in_powers_of_ten": 1.4, "in_ωB97M-V": {"set_by": "the saddle", "ΔH_kJ_per_mol": 108, "log10_of_the_prefactor_of_exp(−ΔH/RT)_per_s": 5.2}}}, "species": [{"species": "NiCl2", "name": "nickel dichloride", "formula": "Cl2Ni", "spin": "triplet", "⟨S²⟩_in_ωB97M-V": 2.007, "spins_tried": ["singlet", "triplet"], "electronic_energies_of_other_low_spins_over_this_one_kJ_per_mol": {"broken-symmetry singlet (a mixture of spins, with ⟨S²⟩ = 1.00 in ωB97M-V)": {"ωB97M-V": 66.2, "PBE0-D3(BJ)": 56.2, "r²SCAN-D4": 55.9, "ωB97M(2)": 49.9}}, "starts_relaxed": {"by the learned potential": 14, "by DFT, until clearly higher": 7}, "in_PBE0-D3(BJ)": {"bonds_to_the_centre": [{"ligand": "Cl", "count": 2, "distances_Å": {"Ni–Cl": 2.054}, "bond_order": 0.73, "relaxed_force_constant_N_per_m": 266, "ligand's_intrinsic_charge_e": -0.55}], "angles_degrees": {"Cl–Ni–Cl": [180]}, "centre's_charge_e": {"intrinsic": 1.11, "Bader": 1.05}, "centre's_intrinsic_spin_population": 1.67, "dipole_moment_D": 0.0, "highest_filled_level_eV": -9.29, "orbital_gap_eV": 4.77, "zero_point_energy_kJ_per_mol": 6.3, "entropy_at_298_K_J_per_mol_K": 284, "strongest_harmonic_infrared_bands_[cm⁻¹,km/mol]": [[526, 133]], "atoms_Å": "Ni 0.000 0.000 0.000; Cl -1.714 0.454 1.037; Cl 1.713 -0.454 -1.037"}}, {"species": "H2", "name": "hydrogen", "formula": "H2", "smiles": "[H][H]", "spin": "singlet"}, {"species": "NiHCl", "name": "chlorohydridonickel", "formula": "HClNi", "spin": "triplet", "⟨S²⟩_in_ωB97M-V": 2.006, "spins_tried": ["singlet", "triplet"], "electronic_energies_of_other_low_spins_over_this_one_kJ_per_mol": {"broken-symmetry singlet (a mixture of spins, with ⟨S²⟩ = 0.80 in ωB97M-V)": {"ωB97M-V": 49.5, "PBE0-D3(BJ)": 50.9, "r²SCAN-D4": 46.9, "ωB97M(2)": 26.2}}, "starts_relaxed": {"by the learned potential": 18, "by DFT, until clearly higher": 6}, "in_PBE0-D3(BJ)": {"bonds_to_the_centre": [{"ligand": "H", "count": 1, "distances_Å": {"Ni–H": 1.51}, "bond_order": 0.73, "relaxed_force_constant_N_per_m": 218, "ligand's_intrinsic_charge_e": -0.39}, {"ligand": "Cl", "count": 1, "distances_Å": {"Ni–Cl": 2.105}, "bond_order": 0.55, "relaxed_force_constant_N_per_m": 228, "ligand's_intrinsic_charge_e": -0.65}], "angles_degrees": {"Cl–Ni–H": [152]}, "centre's_charge_e": {"intrinsic": 1.04, "Bader": 0.91}, "centre's_intrinsic_spin_population": 1.83, "dipole_moment_D": 2.24, "highest_filled_level_eV": -8.61, "orbital_gap_eV": 4.4, "zero_point_energy_kJ_per_mol": 16.0, "entropy_at_298_K_J_per_mol_K": 268, "strongest_harmonic_infrared_bands_[cm⁻¹,km/mol]": [[307, 54], [423, 66], [1945, 219]], "atoms_Å": "Ni 0.000 0.000 0.000; H -1.337 0.164 0.683; Cl 1.336 -1.048 -1.244"}}, {"species": "HCl", "name": "hydrogen chloride", "formula": "HCl", "smiles": "Cl", "spin": "singlet"}], "notes_on_the_results": {"doubts": ["The DFT code warned of NiCl2 in CCSD(T) (reference not lowest), so that method's value is less sure.", "CCSD(T) is unsure for NiHCl, whose T1 diagnostic is 0.043.", "The DFT code warned of NiHCl in ωB97M-V (unstable start), so that method's value is less sure.", "The DFT code warned of NiHCl in ωB97M(2) (unstable start), so that method's value is less sure.", "The DFT code warned of NiHCl in r²SCAN-D4 (unstable start), so that method's value is less sure.", "CCSD(T) is unsure for the saddle, whose T1 diagnostic is 0.067."]}, "run_times": ["search over shapes, conformers and spins, with the learned potential OrbMol-v2, 4 runs (2 to 3 atoms): 9 to 20 s each on 4 vCPUs (AMD EPYC).", "PBE0-D3(BJ) relaxations and vibrations, in the DFT code, 4 runs (2 to 3 atoms): 3 to 970 s each on 4 vCPUs (AMD EPYC).", "single points in four functionals, with PBE0's charges and bond orders, in the DFT code, 9 runs (2 to 5 atoms): 7 to 148 s each on 4 vCPUs (AMD EPYC).", "CCSD(T) in a triple-zeta basis, and MP2 in a quadruple-zeta one, in the DFT code, 8 runs (2 to 3 atoms): 3 to 153 s each on 4 vCPUs (AMD EPYC, Intel Xeon).", "search for the saddle point, with the learned potential OrbMol-v2 (5 atoms): 37 s on 4 vCPUs (AMD EPYC).", "PBE0-D3(BJ) saddle search and vibrations, in the DFT code (5 atoms): 676 s on 4 vCPUs (AMD EPYC).", "ωB97M-V saddle search, relaxations and vibrations, in the DFT code (5 atoms): 944 s on 4 vCPUs (AMD EPYC).", "CCSD(T) in a triple-zeta basis, and MP2 in a quadruple-zeta one, in the DFT code (5 atoms): 115 s on 8 vCPUs (AMD EPYC)."]}